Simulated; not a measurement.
{"formula": "NbSi2", "space_group": "P6_222", "property": "surface energy and work function", "of": {"face": "(1 0 -1 0)", "termination": "half a plane of Nb, with 2 Si at 0.66 Å beneath it as cut"}, "method": {"name": "r²SCAN on a slab", "program": "dft", "known_error": "In our r²SCAN tests, work functions were 0.2 eV too low on average and up to 0.7 (37 faces of 16 crystals), and five elements' mean surface energies within 21% of measurement; compounds' are untested."}, "notes": ["The surface stress is rough: in our test on one face of a metal, it went from 0.8 to 1.9 N/m with the mesh and the thickness.", "The cut leaves half of one plane on each side, and a face that ends in a whole plane can have very different values.", "The cut breaks 28.5 Nb–Si (2.61 to 2.84 Å), 22.2 Si–Si (2.56 to 2.84 Å) and 6.3 Nb–Nb (3.25 Å) bonds per nm², for the two new faces together.", "The slab is bare and stoichiometric. A learned potential (PET-OMat) chose its cut and starting positions, from which r²SCAN relaxed it. A reconstruction may have been missed, and no other thickness was tried."], "values": {"surface_energy_J_per_m2": 2.27, "work_function_eV": 3.95, "tensile_surface_stress_averaged_over_directions_N_per_m": 0.5, "outer_atoms_move_out_from_slab_middle_A": {"Nb": -0.27}}, "measured": ["Measured on NbSi2 (P6222): work function 4.19 eV (298 K).", "Measured on NbSi2 (P6222): work function 4.18 eV (298 K)."], "structure": {"cell": {"a": 4.796, "c": 6.579}, "sites": [["Nb", "3c", 0.5, 0, 0], ["Si", "6i", 0.1584, 0.3168, 0]], "relaxed_in": "r²SCAN", "starting_structure": "a measured one from the Crystallography Open Database", "slab": {"atoms": 54, "thickness_A": 12.5, "surface_cell": {"a": 4.8, "b": 13.16, "gamma": 90.0}}}, "ground_state": {"method": "r²SCAN", "program": "dft", "energy_above_hull_meV_per_atom": 0, "magnetic_order": "none"}, "notes_on_the_results": {"notes": ["Another cut of this face gives 2.3 J/m², as the mean of its two sides."]}, "run_times": {"this_property": ["The learned potential PET-OMat, first guess at the structure, which DFT may not use (9 atoms): 15 s on 4 vCPUs (Intel Xeon).", "The learned potential PET-OMat, screening and relaxations of candidate slabs, 4 runs (at most 112 atoms): from 29 s (1 face) to 3.2 min (14 faces) on 16 vCPUs (AMD EPYC), summing to 5.0 min.", "r²SCAN relaxation in a fixed cell, 5 runs (cell with vacuum): from 80 s (18 atoms, 64 k-points, 7 steps) to 9.0 min (54 atoms, 24 k-points, 5 steps) on 16 vCPUs, summing to 18 min.", "r²SCAN single point, 6 runs: from 23 s (18 atoms, 144 k-points, cell with vacuum) to 1.9 min (54 atoms, 60 k-points, cell with vacuum) on 16 vCPUs, summing to 6.4 min.", "r²SCAN single point, 3 runs (9 atoms): from 26 s (1,440 k-points) to 2.6 min (1,596 k-points) on 4 vCPUs, summing to 4.2 min.", "Together these used 8.3 vCPU-hours.", "These runs were for 5 cuts of its faces together."]}}